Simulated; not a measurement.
{"formula": "CuSi2P3", "space_group": "Imm2", "property": "Seebeck coefficient against doping and temperature", "of": {"carriers": "holes"}, "method": {"name": "Boltzmann equation at a constant relaxation time, on r²SCAN's bands with spin–orbit coupling", "program": "The DFT code and BoltzTraP2 26.3.1", "known_error": "In our tests on six undoped semimetals at 300 K, it had the wrong sign in four, and missed the measured coefficients by 9 to 177 μV/K. In later tests with the DFT code on ScAs and WSi₂, whose bands overlap by over 1 eV, it had the right signs, and missed their small coefficients by up to 7 μV/K. In our tests on 18 doped crystals with gaps under 1 eV in r²SCAN, it missed 76 measured coefficients by 24 μV/K in the median, and nine in ten by under 100."}, "notes": ["BoltzTraP2 interpolated the bands from 598 k-points that symmetry leaves distinct, and misses further points near the edges by about 2 meV.", "Each mass is that of one parabolic band with as many holes and the same conductivity or Seebeck coefficient. Those are of the holes alone, and count the undoped crystal's own among them.", "While one sign of carrier conducts, the coefficient depends on how the relaxation time changes with energy, and not on its length. The second set of values has scattering in proportion to the density of states, which in doped crystals missed measurements by more, nearly always falling short, and sometimes had the wrong sign. Among undoped semimetals it had the measured sign in CoSi, NbP, NbAs, TaAs and ScAs, but on r²SCAN's bands not in Fe₂VAl.", "Doping only moves the Fermi level in the static crystal's bands, which is crude at 10²¹ per cm³. Phonon drag and polarons are left out, and whether the crystal can be so doped or so heated isn't calculated."], "caution": "Some of these results are doubtful; see the notes after them.", "structure": {"cell": {"a": 3.682, "b": 11.032, "c": 5.273}, "sites": [["Cu", "2a", 0, 0, 0], ["Si", "4d", 0, 0.3367, 0.0096], ["P", "2b", 0, 0.5, 0.2522], ["P", "4d", 0, 0.1664, 0.2505]], "relaxed_in": "r²SCAN", "starting_structure": "a calculated one from the Alexandria database"}, "values": {"net_doping_per_cm3": [1e+18, 1e+19, 1e+20, 1e+21], "seebeck_coefficient_microvolt_per_K": {"300 K": [-9, -1, 63, 20], "600 K": [-24, -19, 29, 41], "900 K": [-39, -36, -2, 58]}, "seebeck_coefficient_with_scattering_by_density_of_states_microvolt_per_K": {"300 K": [-24, -15, 53, 9], "600 K": [-16, -13, 25, 21], "900 K": [-8, -6, 14, 30]}, "seebeck_coefficient_by_axis_microvolt_per_K": {"a": {"300 K": [-15, -6, 60, 21], "600 K": [-28, -23, 24, 43], "900 K": [-37, -34, -2, 61]}, "b": {"300 K": [-62, -58, -12, 13], "600 K": [-94, -92, -61, 27], "900 K": [-123, -122, -102, 30]}, "c": {"300 K": [85, 91, 114, 18], "600 K": [61, 67, 102, 36], "900 K": [1, 5, 45, 51]}}, "conductivity_over_relaxation_time_1e18_per_ohm_m_s": {"300 K": [7.2, 7.2, 8.7, 47], "600 K": [13, 13, 14, 46], "900 K": [20, 20, 20, 45]}, "conductivity_over_relaxation_time_by_axis_1e18_per_ohm_m_s": {"a": {"300 K": [17, 17, 20, 110], "600 K": [32, 32, 32, 110], "900 K": [47, 47, 47, 110]}, "b": {"300 K": [2.2, 2.2, 1.9, 5.0], "600 K": [3.5, 3.4, 3.0, 4.9], "900 K": [5.0, 4.9, 4.3, 4.8]}, "c": {"300 K": [2.3, 2.4, 3.8, 27], "600 K": [4.6, 4.7, 5.9, 26], "900 K": [8.1, 8.2, 8.8, 25]}}, "undoped_seebeck_coefficient_microvolt_per_K": {"300 K": -10, "600 K": -24, "900 K": -39}, "undoped_seebeck_coefficient_with_scattering_by_density_of_states_microvolt_per_K": {"300 K": -25, "600 K": -17, "900 K": -8}, "undoped_seebeck_coefficient_by_axis_microvolt_per_K": {"a": {"300 K": -16, "600 K": -29, "900 K": -37}, "b": {"300 K": -63, "600 K": -94, "900 K": -124}, "c": {"300 K": 84, "600 K": 60, "900 K": 0}}, "undoped_conductivity_over_relaxation_time_1e18_per_ohm_m_s": {"300 K": 7.2, "600 K": 13, "900 K": 20}, "undoped_conductivity_over_relaxation_time_by_axis_1e18_per_ohm_m_s": {"a": {"300 K": 17, "600 K": 32, "900 K": 47}, "b": {"300 K": 2.2, "600 K": 3.5, "900 K": 5.0}, "c": {"300 K": 2.3, "600 K": 4.6, "900 K": 8.1}}, "undoped_carriers_of_each_sign_per_cm3": {"300 K": 4.9e+19, "600 K": 1e+20, "900 K": 1.6e+20}, "fermi_level_below_the_valence_band_top_eV": {"300 K": [0.02, 0.02, 0.05, 0.33], "600 K": [0.02, 0.02, 0.05, 0.32], "900 K": [0.02, 0.02, 0.05, 0.32]}, "conductivity_mass_in_electron_masses": {"300 K": [0.42, 0.42, 0.45, 0.6], "600 K": [0.48, 0.48, 0.49, 0.61], "900 K": [0.52, 0.52, 0.53, 0.64]}, "seebeck_mass_in_electron_masses": {"300 K": [1.2, 1.2, 1.1, 0.68], "600 K": [1.0, 1.0, 1.0, 0.7], "900 K": [0.92, 0.92, 0.9, 0.71]}, "highest_power_factor_over_relaxation_time_1e10_W_per_m_K2_s": {"300 K": 6.8, "600 K": 13, "900 K": 16}, "doping_at_that_power_factor_per_cm3": {"300 K": 2e+20, "600 K": 5e+20, "900 K": 7e+20}, "seebeck_coefficient_at_that_power_factor_microvolt_per_K": {"300 K": 69, "600 K": 70, "900 K": 67}, "overlap_of_these_bands_eV": 0.05}, "ground_state": {"method": "r²SCAN", "program": "dft", "energy_above_hull_meV_per_atom": 5, "magnetic_order": "none"}, "notes_on_the_results": {"notes": ["The undoped crystal's own electrons and holes change the coefficient by 10 μV/K or more up to 10²⁰ per cm³ at 300 K, up to 10²⁰ at 600 K and up to 10²⁰ at 900 K, and the second set's often at heavier doping and lower temperature too. Those values, of which some even have their sign reversed, hang on the overlap, and on giving electrons and holes the same relaxation time. r²SCAN can close a real gap. HSE06 gives these bands a gap of 0.27 eV.", "The bands have an overlap of 0.05 eV, against an overlap of 0.06 eV without spin–orbit coupling. A narrow gap or an overlap can change much with the method, and these results with it.", "Within 0.3 eV of their top, the valence bands have maxima at a point near k = (0, 0.69, 0.02) (2 valleys). Here k is in the reciprocal axes of the conventional cell. Valleys with a barrier of under 15 meV between them count as one.", "If the real crystal has a gap, even HSE06 may leave it too narrow or closed, since the structure was relaxed without one, which can move the bonds that set it.", "The undoped values hang on the overlap, and the coefficient above all on the assumption that electrons and holes have the same relaxation time.", "The values without an axis are for grains of all orientations side by side. It can conduct under 5% as well along b as it does at best, so the coefficient there is of little use, and a few carriers of the other sign can set it.", "The highest power factor is sought among the dopings of 10¹⁷ to 10²¹ per cm³ that give the coefficient the carriers' own sign, and leave the Fermi level within 0.5 eV of the overlap. At 300, 600 and 900 K its coefficient is under 100 μV/K in size, so the carriers' own conduction of heat would leave a poor thermoelectric.", "The remaining notes are on the crystal's structure and ground state.", "The crystal lies 5 meV per atom above another structure of this formula, one from Alexandria in space group Cc.", "The ground state's bands, in r²SCAN, touch or overlap only slightly, and that functional can close a real gap."]}, "run_times": {"this_property": ["r²SCAN+SOC single point with band energies, 4 runs (6 atoms, 480 k-points): from 13 s (bands at 66 k-points) to 26 s (bands at 255 k-points) on 16 vCPUs (AMD EPYC), summing to 70 s.", "BoltzTraP2, band interpolation and Boltzmann transport (6 atoms, 12 bands, 598 irreducible k-points): 39 s on 4 vCPUs (Intel Xeon).", "BoltzTraP2, band interpolation and search for valleys (6 atoms, 12 bands, 598 irreducible k-points): 26 s on 4 vCPUs (Intel Xeon).", "Together these used 23 vCPU-minutes."]}}